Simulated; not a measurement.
{"formula": "Li6Ac2O5(O2)", "space_group": "P-1", "property": "spin–orbit splittings at the band edges", "method": {"name": "r²SCAN with spin–orbit coupling", "program": "dft", "known_error": "In our tests on 11 semiconductors with no atom heavier than tellurium, r²SCAN's split-off energies were typically 5% under the measured ones (in Carrier and Wei, arXiv:cond-mat/0403409), while its gaps are usually too narrow, and its spin splittings have had only one test against measurement (Sakano et al., arXiv:1205.3005)."}, "notes": ["The bands, and so the gap, were made self-consistent with spin–orbit coupling, with no atom moved.", "The crystal has an inversion, which with time reversal keeps every level twofold, so no band's spins are split.", "Coordinates of k are in the reciprocal axes of the conventional cell.", "The remaining notes are on the crystal's structure and ground state.", "The gap in r²SCAN is typically 20 to 30% too narrow, by our tests."], "values": {"r²SCAN_gap_without_the_coupling_eV": 3.79, "r²SCAN_gap_with_the_coupling_eV": 3.75, "valence_top_at": "near k = (0.38, 0.47, 0.08)", "conduction_bottom_at": "near k = (0.22, 0.2, −0.23)", "valence_spin_splitting_meV": 0, "valence_spin_splitting_coefficient_α_eV_Å": 0, "conduction_spin_splitting_meV": 0, "conduction_spin_splitting_coefficient_α_eV_Å": 0}, "structure": {"cell": {"a": 5.379, "b": 5.994, "c": 6.132, "alpha": 85.61, "beta": 84.58, "gamma": 64.44}, "sites": [["Li", "2i", 0.1476, 0.1606, 0.7753], ["Li", "2i", 0.3194, 0.6776, 0.0801], ["Li", "2i", 0.4803, 0.3473, 0.5968], ["Ac", "2i", 0.1112, 0.2594, 0.2596], ["O", "1a", 0, 0, 0], ["O", "2i", 0.1907, 0.6099, 0.3871], ["O", "2i", 0.3014, 0.3832, 0.8936], ["O", "2i", 0.4104, 0.9463, 0.563]], "relaxed_in": "r²SCAN", "starting_structure": "a calculated one from the Open Quantum Materials Database"}, "ground_state": {"method": "r²SCAN", "program": "dft", "energy_above_hull_meV_per_atom": 40, "magnetic_order": "none"}, "notes_on_the_results": {"notes": ["Without the coupling, neither edge is a threefold level that lies clear of the other bands, so no split-off energy is given."]}, "run_times": {"this_property": ["r²SCAN+SOC single point with band energies (15 atoms, 60 k-points, with a search for the band edges over many further k-points): 5.5 min on 16 vCPUs (Intel Xeon)."]}}